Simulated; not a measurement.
{"property": "core-level binding energies and their shifts (XPS)", "surface": "bare β-Ga₂O₃(010)", "species": "GaMe3 (trimethylgallium), after a reaction on the surface. It is split into C2H6Ga (bonded to the surface's O) and CH3 (bonded to the surface's Ga). Within the adsorbate 1 Ga–C bond opened. Within the slab 1 Ga–O bond opened.", "structure_from": "r²SCAN+rVV10 in our DFT code relaxed it, after a search with a learned potential. That search was for the whole adsorbate and met this product on the way, so other products may lie lower, and the barrier to it wasn't calculated. In that functional it lies at -3.57 eV from the clean slab and the free adsorbate.", "series": ["Core levels of the products of the adsorption of compounds of Ga on bare β-Ga₂O₃(010), changing the ligands", "Core levels of the products of the adsorption of GaMe3 on bare oxides, changing the oxide", "Core levels of the products of the adsorption of GaMe3 on β-Ga₂O₃(010), changing how the surface is ended"], "slab": "The slab was cut from the bulk crystal, with 6 planes, of which the lowest 2 are held. Its back is bare and relaxed. Here its cell has 49 Ga, 72 O, 3 C and 9 H in all, on 1.37 nm², which makes 0.73 of the added species per nm². The clean face is metastable, as a rearranged form of a slab of 120 atoms lies about 1.2 eV lower in r²SCAN+rVV10.", "definition": "A binding energy is the energy that takes one electron out of that atom's core shell, with the other electrons relaxed and the nuclei held, as in the main line of an X-ray photoelectron spectrum (XPS). It counts from the clean face's vacuum level, with the substrate's own lines held where they are on the clean face, as spectra are aligned in practice. A measured spectrum counts from the sample's Fermi level, and so lies several eV lower, so it's the distances between the lines here, the substrate's included, that compare with one. A shift is this line less the other, so that a positive one is a higher binding energy. Its initial-state part is the change in the depth of the shell's Kohn–Sham level without a hole, and its final-state part is the rest, which is negative where the hole is better screened. Satellites, multiplets and vibrations are left out.", "method": "Plane-wave PAW DFT in VASP 6.6.1, in r²SCAN, HSE06 and PBEsol, all on that one structure, with a cutoff of 450 eV, real-space projectors, Gaussian smearing of 0.05 eV, the Γ point, and the Coulomb kernel cut off across the vacuum. The PAW files are Ga_d, O, C and H. Each energy is the difference of two self-consistent total energies, with and without the hole (ΔSCF). The hole is spherical and has no spin, and the rest of the core is frozen. The runs have no spin. The electron leaves the slab. Our own classical correction turns the thin slab, with a hole in every cell, into a thick solid with one hole. It treats the hole as a charge in a layered dielectric (after Komsa and Pasquarello, Phys. Rev. Lett. 110, 095505, 2013), whose permittivity is the slab's own answer to a field in r²SCAN. With a hole the bands' fillings are held, with few or no empty bands, so VASP's warnings of too few bands and of their order are expected. The energy is minimised until a step gains under 3 meV, or for at most 16 steps (twice, if those still gain over 30), in PBEsol from the ground state's orbitals, and then in each other functional from the last one's. That aims at the state which grows out of the ground state, though where the hole pulls an empty level down, electrons can drift into it. Charges are Bader's, from critic2, and count the hole's own. They're only a rough guide to a shift, since a hole makes its atom's basin swell, and the border between two atoms of one element moves easily. So a species' gain of Bader electrons overstates what the hole draws from the slab, most of all where its atom is bonded to the surface. A bond here is a distance within about 0.4 Å of the sum of two covalent radii.", "scale": "The calculation gives only differences, so each functional is made to match one measured line of each element, which no shift depends on: Ga 2p3/2 at 1116.4 eV from the Fermi level in gallium (as given by the X-Ray Data Booklet), with HSE06 made to match r²SCAN on GaMe3 gas instead; C 1s at 290.84 eV in CH4 gas (as given by Wang and Chong, 2025); O 1s at 539.9 eV in H2O gas (as given by Ozaki et al., 2016). ", "known_errors": "Our lab check was on OH, water and small molecules on oxides, half of them on TiO₂. r²SCAN missed 14 measured shifts between two lines of one element in one sample by 0.30 eV on average, or 11% of their mean size (HSE06 by 0.31 eV and PBEsol by 0.29 eV), and by 1.1 at most, and had the right sign in 14 of the 14 of 0.2 eV or more. It missed 4 distances between lines of unlike elements by 0.34 eV on average, or 0.16% (HSE06 by 0.26 eV and PBEsol by 0.53 eV), and by 0.5 at most. That met our own marks. It had no case like this one, with such a species on this sort of substrate, so these values' errors may be larger. The scale of Ga is set in a metallic crystal, and carries over to other materials less well. On such scales r²SCAN's binding energies of gases were off from measurements by -0.1 to +0.1 eV for Sn, -1.2 to -0.3 eV for Ti, -1.1 to -0.3 eV for Cr, +0.3 to +0.4 eV for Fe and +0.2 to +0.9 eV for Co (at most 0.3%), and no other element was tested. A distance between such a line and another element's has that error too, and shifts between like compounds should be surer. On the molecules by which we chose the PAW files, r²SCAN's shifts differed on average from those of all-electron PySCF, whose whole core relaxes, by 0.04 eV for Ga (2%; 4 molecules; 0.29 eV in the final-state part alone), 0.05 eV for C (1%; 10 molecules; 0.03 eV in the final-state part alone) and 0.03 eV for O (2%; 8 molecules; 0.05 eV in the final-state part alone). In tests on a few insulators and semiconductors, a line moved by 0.03 eV on average and 0.16 at most with the holes twice as far apart, at the same coverage (21 holes, in PBEsol); by 0.03 eV on average and 0.10 at most with a thicker slab (9 holes, in PBEsol); by 0.01 eV on average and 0.08 at most with a finer k-mesh (15 holes, in PBEsol); by 0.03 eV on average and 0.13 at most with a cutoff of 600 eV and exact projectors (9 holes, in r²SCAN). Between our thin slabs of one compound, the distance of the substrate's own lines from each other varies by up to about 0.4 eV (0.7 in SrTiO₃). No shift of a surface species from a free molecule was checked against measurements, and such a one also has the error of the face's vacuum level. The lines are for this coverage, and include the field of the species in the other cells. In three PBEsol tests outside metals, a quarter of the coverage moved a line by 0.14 to 0.37 eV, or 14 to 27% of the species' change to the vacuum level. A line also depends on its structure: bonds 0.02 Å shorter moved one molecule's Hf 4f by 0.22 eV.", "substrate": {"about": "Its own lines are of a hole on one atom near the clean slab's middle, which is only 4 Å under its outermost atoms, moved by their initial-state shifts to the mean of that element's atoms there.", "binding_energy_eV": {"Ga 2p3/2": {"r²SCAN": 1123.11, "HSE06": 1123.21, "PBEsol": 1122.89}, "O 1s": {"r²SCAN": 536.34, "HSE06": 536.29, "PBEsol": 536.42}}, "standard_deviation_of_those_atoms'_levels_in_r²SCAN_eV": {"Ga": 0.11, "O": 0.21}, "electronic_permittivity_in_the_slab's_middle_in_r²SCAN": 4.0, "change_of_the_vacuum_level_from_the_clean_face's_in_r²SCAN_eV": -0.4}, "lines": [{"line": "Ga 2p3/2", "atom": "Ga1", "which_is": "Ga in C2H6Ga, bonded to 2 C, and to 2 O of the surface", "atoms_like_it_with_itself": 1, "bond_lengths_ang": {"C": [1.94, 1.97], "surface O": [1.92, 2.0]}, "height_over_the_clean_face's_outermost_heavy_atom_ang": 1.5, "binding_energy_eV": {"r²SCAN": 1122.91, "HSE06": 1122.94, "PBEsol": 1122.77}, "shifts": [{"from": "the substrate's own line", "eV": {"r²SCAN": -0.2, "HSE06": -0.28, "PBEsol": -0.13}, "initial-state_part_in_r²SCAN_eV": 0.01, "final-state_part_in_r²SCAN_eV": -0.21}, {"from": "free GaMe3's Ga bonded to 3 C", "eV": {"r²SCAN": -0.25, "HSE06": -0.22, "PBEsol": -0.3}, "initial-state_part_in_r²SCAN_eV": 0.81, "final-state_part_in_r²SCAN_eV": -1.06}], "in_r²SCAN": {"bader_charge_without_and_with_the_hole_e": [1.49, 1.82], "species'_gain_of_bader_electrons_with_the_hole": 0.25, "correction_for_the_hole's_images_already_included_eV": 2.41}}, {"line": "C 1s", "atom": "C2", "which_is": "C in CH3, bonded to 3 H, and to Ga of the surface", "atoms_like_it_with_itself": 1, "bond_lengths_ang": {"H": [1.09, 1.09, 1.09], "surface Ga": [1.95]}, "height_over_the_clean_face's_outermost_heavy_atom_ang": 1.8, "binding_energy_eV": {"r²SCAN": 289.16, "HSE06": 289.16, "PBEsol": 289.24}, "shifts": [{"from": "free GaMe3's C bonded to 3 H and Ga", "eV": {"r²SCAN": -0.42, "HSE06": -0.44, "PBEsol": -0.43}, "initial-state_part_in_r²SCAN_eV": 0.79, "final-state_part_in_r²SCAN_eV": -1.21}], "in_r²SCAN": {"bader_charge_without_and_with_the_hole_e": [-0.46, -1.25], "species'_gain_of_bader_electrons_with_the_hole": 0.39, "correction_for_the_hole's_images_already_included_eV": 2.44}}, {"line": "C 1s", "atom": "C3", "which_is": "C in C2H6Ga, bonded to 3 H and Ga", "atoms_like_it_with_itself": 1, "bond_lengths_ang": {"H": [1.09, 1.09, 1.1], "Ga": [1.94]}, "height_over_the_clean_face's_outermost_heavy_atom_ang": 2.5, "binding_energy_eV": {"r²SCAN": 289.32, "HSE06": 289.34, "PBEsol": 289.39}, "shifts": [{"from": "free GaMe3's C bonded to 3 H and Ga", "eV": {"r²SCAN": -0.25, "HSE06": -0.26, "PBEsol": -0.28}, "initial-state_part_in_r²SCAN_eV": 0.82, "final-state_part_in_r²SCAN_eV": -1.07}], "in_r²SCAN": {"bader_charge_without_and_with_the_hole_e": [-0.46, -1.23], "species'_gain_of_bader_electrons_with_the_hole": 0.15, "correction_for_the_hole's_images_already_included_eV": 2.56}}, {"line": "C 1s", "atom": "C4", "which_is": "C in C2H6Ga, bonded to 3 H and Ga", "atoms_like_it_with_itself": 1, "bond_lengths_ang": {"H": [1.09, 1.1, 1.1], "Ga": [1.97]}, "height_over_the_clean_face's_outermost_heavy_atom_ang": 1.9, "binding_energy_eV": {"r²SCAN": 289.92, "HSE06": 289.96, "PBEsol": 289.95}, "shifts": [{"from": "free GaMe3's C bonded to 3 H and Ga", "eV": {"r²SCAN": 0.34, "HSE06": 0.37, "PBEsol": 0.27}, "initial-state_part_in_r²SCAN_eV": 1.66, "final-state_part_in_r²SCAN_eV": -1.32}], "in_r²SCAN": {"bader_charge_without_and_with_the_hole_e": [-0.49, -1.25], "species'_gain_of_bader_electrons_with_the_hole": 0.19, "correction_for_the_hole's_images_already_included_eV": 2.46}}, {"line": "Ga 2p3/2", "atom": "Ga5", "which_is": "surface Ga bonded to 3 O, and to C of the species", "atoms_like_it_with_itself": 1, "bond_lengths_ang": {"O": [1.87, 1.9, 1.91], "species C": [1.95]}, "height_over_the_clean_face's_outermost_heavy_atom_ang": 0.1, "binding_energy_eV": {"r²SCAN": 1122.64, "HSE06": 1122.68, "PBEsol": 1122.51}, "shifts": [{"from": "the substrate's own line", "eV": {"r²SCAN": -0.47, "HSE06": -0.53, "PBEsol": -0.38}, "initial-state_part_in_r²SCAN_eV": -0.34, "final-state_part_in_r²SCAN_eV": -0.13}], "in_r²SCAN": {"bader_charge_without_and_with_the_hole_e": [1.68, 2.04], "correction_for_the_hole's_images_already_included_eV": 2.26}}, {"line": "O 1s", "atom": "O6", "which_is": "surface O bonded to 2 Ga, and to Ga of the species", "atoms_like_it_with_itself": 1, "bond_lengths_ang": {"Ga": [1.87, 1.91], "species Ga": [1.92]}, "height_over_the_clean_face's_outermost_heavy_atom_ang": 0.0, "binding_energy_eV": {"r²SCAN": 536.25, "HSE06": 536.21, "PBEsol": 536.34}, "shifts": [{"from": "the substrate's own line", "eV": {"r²SCAN": -0.09, "HSE06": -0.08, "PBEsol": -0.08}, "initial-state_part_in_r²SCAN_eV": -0.08, "final-state_part_in_r²SCAN_eV": -0.01}], "in_r²SCAN": {"bader_charge_without_and_with_the_hole_e": [-1.3, -0.79], "correction_for_the_hole's_images_already_included_eV": 2.26}}, {"line": "O 1s", "atom": "O7", "which_is": "surface O bonded to 2 Ga, and to Ga of the species", "atoms_like_it_with_itself": 1, "bond_lengths_ang": {"Ga": [1.84, 1.88], "species Ga": [2.0]}, "height_over_the_clean_face's_outermost_heavy_atom_ang": 0.3, "binding_energy_eV": {"r²SCAN": 537.24, "HSE06": 537.23, "PBEsol": 537.31}, "shifts": [{"from": "the substrate's own line", "eV": {"r²SCAN": 0.9, "HSE06": 0.94, "PBEsol": 0.88}, "initial-state_part_in_r²SCAN_eV": 0.98, "final-state_part_in_r²SCAN_eV": -0.08}], "in_r²SCAN": {"bader_charge_without_and_with_the_hole_e": [-1.28, -0.79], "correction_for_the_hole's_images_already_included_eV": 2.25}}, {"line": "Ga 2p3/2", "atom": "Ga8", "which_is": "surface Ga bonded to 5 O", "atoms_like_it_with_itself": 1, "bond_lengths_ang": {"O": [1.85, 1.87, 1.94, 1.99, 2.14]}, "height_over_the_clean_face's_outermost_heavy_atom_ang": -1.7, "binding_energy_eV": {"r²SCAN": 1123.46, "HSE06": 1123.59, "PBEsol": 1123.21}, "shifts": [{"from": "the substrate's own line", "eV": {"r²SCAN": 0.35, "HSE06": 0.37, "PBEsol": 0.32}, "initial-state_part_in_r²SCAN_eV": 0.38, "final-state_part_in_r²SCAN_eV": -0.03}], "in_r²SCAN": {"bader_charge_without_and_with_the_hole_e": [1.95, 2.32], "correction_for_the_hole's_images_already_included_eV": 2.11}}], "agreement_of_the_functionals": {"shifts_whose_sign_they_agree_on": 8, "shifts_whose_sign_they_disagree_on": 0, "other_shifts_within_0.1_eV_of_zero_in_one_or_more": 1, "their_mean_span": "0.07 eV, or 20% of the shifts' mean size"}, "clean_face's_top_atoms'_binding_energies_in_r²SCAN_eV": ["O bonded to 2 Ga, 0.0 Å deep: 535.48", "Ga bonded to 3 O, 0.4 Å deep: 1123.61", "O bonded to 3 Ga, 0.0 Å deep: 536.66", "Ga bonded to 4 O, 0.4 Å deep: 1123.31", "Ga bonded to 6 O, 1.5 Å deep: 1123.10", "O bonded to 4 Ga, 1.7 Å deep: 536.50", "Ga bonded to 4 O, 1.5 Å deep: 1122.93", "O bonded to 3 Ga, 1.7 Å deep: 536.18"], "structure": {"about": "In Å, with z along the outward normal. The atoms with lines are numbered, and the rest of the species and the slab's nearest atoms follow.", "cell_ang": [[11.595, 0.0, 0.0], [-2.913, 11.854, 0.0], [0.0, 0.0, 22.0]], "atoms": ["Ga1 0.00 0.00 0.00", "C2 3.19 1.82 0.36", "C3 0.40 -1.59 1.04", "C4 -0.44 1.87 0.45", "Ga5 2.89 0.94 -1.36", "O6 1.19 0.08 -1.51", "O7 -1.57 -0.54 -1.11", "Ga8 0.25 0.08 -3.12", "H -0.73 2.02 1.49", "H -1.31 2.24 -0.11", "H 0.44 2.52 0.33", "H 4.27 1.81 0.57", "H 2.71 1.25 1.16", "H 2.83 2.84 0.36", "H 1.33 -1.46 1.59", "H -0.39 -1.80 1.76", "H 0.53 -2.46 0.39", "Ga -3.03 0.30 -1.85", "O 1.34 0.05 -4.61", "O 4.25 -0.32 -1.64", "Ga -1.52 -2.27 -1.82", "O 2.88 1.93 -2.98", "O -0.13 1.99 -3.06", "O -0.11 -1.88 -3.07", "O -1.32 -0.10 -4.57", "Ga -0.05 3.28 -1.75", "O -1.58 4.22 -1.55", "O 1.51 4.00 -1.50", "O 1.35 -4.07 -1.48", "O 4.20 4.29 -1.48", "O -2.86 -1.88 -3.11", "Ga 0.09 0.05 -6.06", "O -1.48 -4.00 -1.47", "O -4.68 -0.06 -1.47", "Ga 2.93 0.98 -4.57", "O -2.79 1.77 -2.95", "Ga -1.60 -2.05 -4.69", "Ga 5.74 3.42 -1.82", "O 2.89 -2.04 -3.27", "Ga -0.05 2.98 -4.66", "Ga 2.68 3.86 -2.93"]}, "run_times": ["the ground state of a slab in VASP, in PBEsol and then r²SCAN and then HSE06, with its answer to a field (133 atoms): 2,974 s on 16 vCPUs (AMD EPYC).", "a core hole of a slab in VASP, in PBEsol and then r²SCAN and then HSE06, 8 runs (133 atoms): 1,635 to 2,681 s each on 16 vCPUs (AMD EPYC, Intel Xeon)."]}